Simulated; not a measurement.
{"formula": "Ca4GeP4", "space_group": "P4_2/nmc", "property": "point defect", "of": {"defect": "P vacancy"}, "method": {"name": "HSE06 supercell at one k-point, with the atoms held where r²SCAN left them after a search in PBEsol, and corrected for its size", "program": "VASP 6.6.1, with our DFT code for the band gap and the permittivities, our DFT code for the step to the valence-band top, and pydefect 0.10.1 for the correction", "known_error": "Seven anion vacancies' levels were 0.5 eV from measured ones on average. Any check of this hybrid's levels against measurement, here or in the notes, used r²SCAN's step from the supercell's highest filled level to the valence-band top. None was repeated with the hybrid's own step, which is used here. That step is calculated in our DFT code, and is taken to be the same in VASP."}, "notes": ["Charges from +3 to +1 were calculated, in a supercell of 54 atoms whose images lie 10.4 Å apart. There, at one mean-value k-point, away from Γ, VASP relaxed five defect structures with PBEsol, and then, with r²SCAN, the best at each charge that the defect held. A relaxation stops, often at its first step in the second functional, once it is predicted to gain under 4 meV more in the first or 8 meV in the second, and that gain is counted. One that runs out of steps may have up to 50 meV left. The size correction (after Kumagai and Oba) uses a static permittivity of 15.6 to 17.4 by axis, from our DFT code's perturbation theory with r²SCAN. That functional gives this crystal a direct gap of only 0.42 eV, so the permittivity is a rough one, from a coarse k-mesh that avoids the points of high symmetry."], "caution": "Some of these results are doubtful; see the notes after them.", "values": {"host_band_gap_eV": 0.81, "stable_charges": [1, 0], "further_charges_may_be_stable": true, "transition_levels": [{"charges": "+1/0", "above_valence_band_eV": null, "below_conduction_band_eV": null}]}, "structure": {"origin_choice": 2, "cell": {"a": 8.295, "c": 6.191}, "sites": [["Ca", "8g", 0.25, 0.0184, 0.5696], ["Ge", "2a", 0.75, 0.25, 0.75], ["P", "8g", 0.25, 0.517, 0.0369]], "relaxed_in": "r²SCAN", "starting_structure": "a calculated one from the Alexandria database"}, "ground_state": {"method": "r²SCAN", "program": "our DFT code", "energy_above_hull_meV_per_atom": 26, "magnetic_order": "none"}, "notes_on_the_results": {"notes": ["VASP then ran HSE06 on three of the defect's structures and on the perfect cell, with the atoms held. Those are the states that were stable in r²SCAN or might become so, and the hybrid hasn't tested any other charge. The valence-band top is the perfect cell's highest level, moved by HSE06's own step from its k-point to the true top, and the gap of 0.8 eV is HSE06's by our DFT code. The step from the perfect cell's highest filled level to the valence-band top is 0.15 eV, by two HSE06 runs in our DFT code on r²SCAN's structures: the perfect supercell at its one k-point, and the crystal's own cell on a k-mesh. Having only one k-point shifts that level, usually downwards through the exact exchange, and counting the step from it cancels that error.", "As the Fermi level rises through the gap, the defect's charge goes from +1 to 0. (+1/0) isn't settled: at a charge of 0, its electron might trap itself in so polar a crystal, and no distortion that would trap it was calculated. It isn't known whether the defect can turn negative.", "Counting from the valence-band top, the study from r²SCAN's energies, in the same gap, has (+2/+1) at 0.05 eV; (+1/0) not settled.", "At a charge of +1, its nearest Ge (at first 2.34 Å away) moves about 0.25 Å inwards.", "The remaining notes are on the crystal's structure and ground state.", "The crystal lies 26 meV per atom above another structure of this formula, one built by analogy with a form of Ca₄SiP₄, in space group P-43n.", "In r²SCAN, a gap as narrow as this crystal's is often half the real one, or less."]}, "run_times": {"this_property": ["Our DFT code, r²SCAN single point (18 atoms, 24 k-points): 12 s on 4 vCPUs (AMD EPYC).", "Our DFT code, HSE06 single point with band energies (18 atoms, 54 k-points, bands at 2 k-points): 2.9 min on 16 vCPUs (AMD EPYC).", "Our DFT code, r²SCAN single point with band energies (18 atoms, 54 k-points, bands at 4 k-points): 13 s on 4 vCPUs (AMD EPYC).", "Our DFT code, r²SCAN DFPT permittivity and Born charges with their ground state (18 atoms, 36 k-points): 2.4 min on 16 vCPUs (AMD EPYC).", "Our DFT code, r²SCAN DFPT Γ-point phonons with their ground state (18 atoms, 36 k-points): 11 min on 16 vCPUs (AMD EPYC).", "pydefect, finite-size charge corrections, 11 runs: 2 to 3 s each on 4 vCPUs, summing to 25 s.", "Our DFT code, HSE06 single point of the perfect supercell for the step to the valence-band top (54 atoms, 1 k-point): 23 s on 16 vCPUs (Intel Xeon).", "Our DFT code, HSE06 single point with band edges for the step to the valence-band top (18 atoms, 36 k-points): 25 s on 16 vCPUs (Intel Xeon).", "Its runs, timed or not, include those on the perfect crystal, and the semilocal search for the defect's structures."]}}